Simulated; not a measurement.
{"material": "amorphous SiO₂/largely crystalline HfO₂ with an oxide layer of Ga, at 3.6×10¹⁴ cations/cm²", "family": "thinner and thicker dipole layers between amorphous silica and largely crystalline hafnia", "design": {"dopant": "Ga", "codopant": null, "share": 50, "cations": 4}, "added_cations_1e14_per_cm2": {"Ga": 3.63}, "method": "Learned potentials made this structure. NEP89 quenched the two films, and PET-MAD relaxed them, and then, with every mass set to 25 u, melted the middle of the stack at 5000 K, held it at 3200 K for 4.5 ps, cooled it to 1400 K in 9 ps and then to 100 K, and relaxed it. r²SCAN at 500 eV (PAW, Γ point, dipole correction) then relaxed it for up to 12 steps, towards 0.12 eV/Å. Atoms tagged 0 stayed where the potentials put them, and those tagged 2 moved as one body. The undoped stacks' and crystalline oxides' values were calculated beforehand in the DFT code, with the same PAW files. A threshold shift is the vacuum step of a blank, which is the same stack with a layer of HfO₂, less this stack's. The blank's layer has as many cations as this one. What HSE06 adds to the blank is taken from a blank with eight. No cell was tested for whether bonds still join the silica to the hafnia.", "check_against_measurements": "At this dose the method failed its check. With La, Al and Y, mean shifts from the blank were 0.165 V off, where predicting no shift gives 0.166, though the three came out in the measured order. From the stack with no layer, which wasn't the check's zero, they were 0.05 V off. The measured values were interpolated or scaled from other doses, and the other elements and quantities are unchecked at this one. No measured shift was compared for Ga.", "limits": "There is no silicon channel, gate metal or fixed charge, and the layer was put at the interface by hand. The potentials have no explicit long-range electrostatics. PET-MAD's energies favour large dipoles more than r²SCAN's do, so it probably exaggerates differences between layers. The slab's free faces can set its gap. The melt's height is fixed by an assumed volume for each oxide, which the added thickness mostly repeats.", "note": "This is one small glass. Its step scatters from glass to glass by 0.6 to 1.2 V, depending on the layer, so only the mean of many is a prediction. A state's shares are as the DFT code divides it among the atoms, and another division would give other shares.", "zero_of_the_shifts": "The blank only adds HfO₂ to HfO₂, which should shift nothing, yet its vacuum step lies 0.21 ± 0.05 V from that of the stack with no layer, for an unknown cause. So the zero of these shifts is unsure by about that much, and those from the blank were mostly more negative than the measured ones.", "threshold_shift_of_all_cells_V": {"mean": 0.1, "standard_error": 0.074, "cells": 126, "mean_from_the_stack_with_no_layer": 0.311}, "r2SCAN": {"vacuum_step_hafnia_less_silica_eV": -0.114, "slab_gap_eV": 3.894, "highest_filled_state_shares": {"Si": 0.0, "O": 0.94, "Hf": 0.05, "Ga": 0.0}, "lowest_empty_state_shares": {"Si": 0.02, "O": 0.48, "Hf": 0.21, "Ga": 0.29}, "threshold_shift_V": -0.385, "largest_force_left_eV_per_angstrom": 0.108, "dopants": {"Ga": {"effective_coordination_number": 4.05, "oxygen_bond_angstrom": 1.873, "share_of_its_oxygens_on_Si": 0.38, "share_of_its_oxygens_on_Hf": 0.88}}, "Si_O_Si_bridges": 41, "oxygens_on_one_Si": 14, "O_O_bonds": 0}, "structure_from_the_learned_potentials": {"cell_angstrom": [10.5, 10.5, 29.0], "elements": "Si O O Si Si Si Si O O Si Si O Si O O O O O O Si O O Si O O O O Si O Si O Si O O O O O O Si O O O Si O Si O Si Si O Si O Si Si O O Si O O O O O O O Si O Si O O O O O O O O O O Hf O O O O O O Hf Hf O Hf Hf Hf Hf O Hf O O Hf Hf Hf O O O O O O Hf Hf O O O O O O O Hf O O Hf O O O O O Hf O Hf O O O O O O O Hf O Hf O Hf Hf O O O Hf O Hf Hf O Ga O Ga Ga O O Ga O O", "tags": "1110011111001010100011011001101010001010101110000111001010011011011101011112112112111111121112112111212211211121221112212111221212211211211122111111111111", "positions_angstrom": [[9.1, 3.537, 12.022], [4.493, 3.983, 11.182], [3.575, 7.698, 11.865], [3.596, 3.694, 6.874], [5.059, 10.08, 8.694], [8.804, 5.169, 14.703], [0.556, 6.618, 15.704], [9.337, 1.933, 11.979], [5.827, 2.175, 12.899], [2.318, 6.76, 12.353], [6.963, 6.134, 8.461], [6.933, 4.547, 8.752], [10.254, 0.722, 11.421], [4.485, 0.013, 5.484], [7.328, 2.522, 15.126], [4.47, 0.942, 7.998], [1.342, 7.976, 15.397], [0.477, 1.61, 8.141], [4.698, 9.013, 7.546], [1.615, 8.083, 7.333], [4.748, 4.319, 13.845], [10.306, 5.875, 9.58], [4.222, 6.594, 6.827], [10.491, 4.219, 11.6], [7.904, 3.785, 10.973], [10.227, 4.294, 7.483], [6.672, 10.283, 8.861], [4.29, 9.089, 11.485], [9.017, 9.014, 14.724], [5.058, 1.201, 6.481], [7.463, 5.987, 15.139], [3.952, 9.093, 6.082], [9.941, 0.144, 9.956], [4.401, 7.62, 5.546], [2.312, 8.982, 6.124], [0.42, 6.954, 7.261], [1.165, 7.862, 12.593], [8.428, 6.353, 7.759], [4.343, 3.028, 9.84], [5.656, 6.439, 7.569], [9.855, 10.003, 12.404], [4.059, 3.789, 8.422], [2.874, 1.252, 11.774], [3.378, 1.813, 10.326], [7.2, 3.245, 9.624], [4.502, 2.638, 6.03], [7.608, 0.792, 7.962], [0.862, 3.185, 7.958], [8.03, 2.126, 8.833], [6.675, 7.34, 11.537], [5.544, 8.254, 15.007], [0.824, 4.927, 10.416], [9.959, 5.845, 8.0], [2.048, 3.235, 6.858], [8.155, 7.8, 12.03], [10.395, 0.1, 8.395], [6.762, 6.872, 9.95], [1.39, 3.783, 9.385], [3.802, 5.15, 6.226], [4.212, 9.557, 9.94], [1.305, 1.053, 11.566], [8.996, 0.065, 7.533], [10.126, 6.106, 14.445], [4.641, 3.283, 12.645], [0.916, 9.347, 8.134], [6.448, 1.51, 14.246], [5.836, 2.419, 9.827], [5.872, 8.801, 11.713], [6.688, 1.162, 6.646], [1.995, 5.79, 11.08], [2.917, 7.122, 7.742], [6.029, 6.338, 12.625], [3.809, 0.431, 19.242], [1.604, 3.446, 18.835], [0.774, 10.34, 16.912], [6.761, 0.272, 23.516], [0.5, 9.098, 13.95], [8.19, 0.328, 16.831], [8.691, 6.048, 21.876], [5.568, 0.725, 15.397], [10.076, 2.244, 16.051], [9.955, 4.008, 21.135], [4.504, 3.133, 16.4], [8.217, 2.435, 16.936], [4.878, 7.335, 19.017], [7.239, 0.118, 13.758], [9.78, 9.11, 17.392], [2.307, 9.683, 18.293], [0.245, 2.318, 20.102], [5.288, 5.848, 22.386], [8.78, 7.14, 19.516], [5.607, 2.298, 20.575], [0.655, 8.546, 18.823], [3.601, 9.44, 22.344], [7.074, 10.146, 18.757], [10.289, 5.886, 20.484], [7.627, 7.626, 21.17], [9.147, 4.537, 16.207], [7.227, 4.15, 17.785], [3.269, 0.085, 16.597], [6.673, 4.85, 23.36], [10.025, 5.215, 18.552], [0.393, 7.549, 21.64], [5.521, 9.891, 22.326], [8.289, 6.11, 17.67], [6.357, 8.562, 19.742], [7.435, 2.715, 21.426], [5.975, 6.279, 20.575], [4.52, 3.003, 18.985], [3.278, 8.226, 19.935], [2.013, 2.512, 21.261], [9.024, 9.973, 19.07], [2.765, 0.583, 21.088], [6.086, 7.919, 22.496], [9.943, 7.105, 16.802], [5.269, 4.61, 17.584], [3.932, 5.5, 18.856], [6.406, 0.304, 20.709], [4.647, 4.135, 21.363], [1.968, 2.93, 15.907], [3.534, 6.58, 22.888], [2.969, 4.177, 20.181], [9.602, 2.588, 18.48], [7.117, 9.524, 15.665], [8.569, 9.306, 21.787], [9.913, 0.84, 21.231], [7.842, 8.351, 17.198], [8.926, 2.436, 23.465], [3.562, 8.127, 17.511], [1.862, 5.674, 20.854], [4.481, 1.326, 21.912], [0.449, 3.784, 17.211], [8.675, 4.16, 13.453], [8.203, 0.964, 22.347], [2.56, 5.818, 13.666], [10.265, 9.351, 20.603], [8.327, 4.091, 22.561], [6.527, 1.612, 18.41], [1.299, 0.622, 19.461], [5.678, 9.814, 17.326], [2.484, 7.707, 21.644], [1.48, 9.638, 21.392], [4.66, 1.379, 17.4], [3.141, 4.482, 15.095], [6.228, 6.447, 17.794], [8.232, 9.34, 12.901], [1.382, 0.285, 14.215], [5.736, 6.293, 14.445], [1.126, 1.259, 15.694], [3.235, 2.428, 12.865], [3.621, 10.372, 12.247], [4.311, 9.036, 16.15], [4.555, 5.698, 15.885], [1.49, 5.404, 16.258]]}, "structure_after_r2SCAN": {"cell_angstrom": [10.5, 10.5, 29.0], "elements": "Si O O Si Si Si Si O O Si Si O Si O O O O O O Si O O Si O O O O Si O Si O Si O O O O O O Si O O O Si O Si O Si Si O Si O Si Si O O Si O O O O O O O Si O Si O O O O O O O O O O Hf O O O O O O Hf Hf O Hf Hf Hf Hf O Hf O O Hf Hf Hf O O O O O O Hf Hf O O O O O O O Hf O O Hf O O O O O Hf O Hf O O O O O O O Hf O Hf O Hf Hf O O O Hf O Hf Hf O Ga O Ga Ga O O Ga O O", "tags": "1110011111001010100011011001101010001010101110000111001010011011011101011112112112111111121112112111212211211121221112212111221212211211211122111111111111", "positions_angstrom": [[9.131, 3.509, 11.979], [4.519, 3.998, 11.158], [3.6, 7.698, 11.875], [3.596, 3.694, 6.874], [5.059, 10.08, 8.694], [8.794, 5.077, 14.633], [0.553, 6.486, 15.606], [9.382, 1.912, 11.929], [5.854, 2.115, 12.813], [2.352, 6.721, 12.307], [6.963, 6.134, 8.461], [6.933, 4.547, 8.752], [10.311, 0.7, 11.416], [4.485, 0.013, 5.484], [7.318, 2.411, 15.046], [4.47, 0.942, 7.998], [1.374, 7.832, 15.329], [0.477, 1.61, 8.141], [4.698, 9.013, 7.546], [1.615, 8.083, 7.333], [4.856, 4.308, 13.797], [10.294, 5.866, 9.581], [4.222, 6.594, 6.827], [10.519, 4.228, 11.606], [7.94, 3.777, 10.938], [10.227, 4.294, 7.483], [6.672, 10.283, 8.861], [4.321, 9.082, 11.481], [9.028, 8.912, 14.659], [5.058, 1.201, 6.481], [7.451, 5.883, 15.094], [3.952, 9.093, 6.082], [9.975, 0.123, 9.958], [4.401, 7.62, 5.546], [2.312, 8.982, 6.124], [0.42, 6.954, 7.261], [1.178, 7.797, 12.559], [8.428, 6.353, 7.759], [4.355, 3.03, 9.833], [5.656, 6.439, 7.569], [9.924, 9.983, 12.399], [4.059, 3.789, 8.422], [2.916, 1.255, 11.804], [3.412, 1.817, 10.351], [7.203, 3.246, 9.614], [4.502, 2.638, 6.03], [7.608, 0.792, 7.962], [0.862, 3.185, 7.958], [8.03, 2.126, 8.833], [6.71, 7.331, 11.5], [5.496, 8.104, 14.885], [0.832, 4.931, 10.405], [9.959, 5.845, 8.0], [2.048, 3.235, 6.858], [8.204, 7.786, 11.938], [10.395, 0.1, 8.395], [6.764, 6.884, 9.916], [1.39, 3.783, 9.385], [3.802, 5.15, 6.226], [4.215, 9.548, 9.936], [1.352, 1.061, 11.56], [8.996, 0.065, 7.533], [10.12, 5.998, 14.341], [4.717, 3.274, 12.6], [0.916, 9.347, 8.134], [6.452, 1.409, 14.155], [5.844, 2.416, 9.819], [5.9, 8.781, 11.685], [6.688, 1.162, 6.646], [2.032, 5.796, 11.004], [2.917, 7.122, 7.742], [6.1, 6.296, 12.562], [3.77, 0.222, 19.098], [1.575, 3.246, 18.704], [0.731, 10.163, 16.739], [6.718, 0.066, 23.382], [0.541, 9.016, 13.932], [8.132, 0.168, 16.716], [8.648, 5.842, 21.742], [5.544, 0.605, 15.262], [10.059, 2.082, 15.957], [9.912, 3.802, 21.001], [4.474, 2.978, 16.271], [8.187, 2.253, 16.863], [4.834, 7.139, 18.896], [7.258, 0.035, 13.666], [9.726, 8.968, 17.254], [2.268, 9.482, 18.152], [0.207, 2.113, 19.986], [5.245, 5.642, 22.252], [8.746, 6.979, 19.388], [5.562, 2.102, 20.449], [0.607, 8.375, 18.67], [3.558, 9.233, 22.21], [7.024, 9.946, 18.634], [10.25, 5.681, 20.366], [7.584, 7.42, 21.036], [9.148, 4.411, 16.106], [7.208, 3.99, 17.673], [3.232, -0.083, 16.468], [6.63, 4.643, 23.226], [10.002, 5.052, 18.43], [0.35, 7.343, 21.506], [5.478, 9.684, 22.192], [8.252, 5.958, 17.541], [6.297, 8.368, 19.616], [7.392, 2.508, 21.292], [5.934, 6.07, 20.445], [4.473, 2.801, 18.856], [3.224, 8.016, 19.801], [1.97, 2.305, 21.127], [8.975, 9.815, 18.941], [2.722, 0.377, 20.954], [6.043, 7.712, 22.362], [9.912, 6.96, 16.681], [5.246, 4.433, 17.476], [3.902, 5.305, 18.752], [6.363, 0.098, 20.574], [4.604, 3.929, 21.228], [1.948, 2.8, 15.795], [3.491, 6.373, 22.754], [2.927, 3.975, 20.053], [9.563, 2.437, 18.374], [7.068, 9.381, 15.541], [8.526, 9.099, 21.653], [9.87, 0.634, 21.097], [7.79, 8.208, 17.076], [8.882, 2.229, 23.331], [3.531, 7.942, 17.386], [1.818, 5.468, 20.719], [4.438, 1.119, 21.778], [0.42, 3.632, 17.104], [8.644, 4.062, 13.403], [8.16, 0.758, 22.212], [2.604, 5.73, 13.575], [10.22, 9.146, 20.464], [8.284, 3.885, 22.427], [6.49, 1.43, 18.291], [1.264, 0.425, 19.324], [5.629, 9.655, 17.177], [2.441, 7.501, 21.51], [1.436, 9.432, 21.258], [4.627, 1.208, 17.27], [3.132, 4.342, 14.997], [6.194, 6.278, 17.68], [8.31, 9.286, 12.854], [1.484, 0.173, 14.119], [5.71, 6.13, 14.362], [1.128, 1.132, 15.594], [3.284, 2.456, 12.884], [3.689, 10.382, 12.247], [4.261, 8.854, 16.026], [4.508, 5.556, 15.834], [1.471, 5.253, 16.138]]}, "run_times": ["melt and quench of 2 cells with the learned potential PET-MAD, 64 runs (154 atoms): 1,950 to 4,652 s each on 4 vCPUs (AMD EPYC, Intel Xeon).", "r²SCAN relaxation, 128 runs (154 atoms): 86 to 663 s each on 16 vCPUs (AMD EPYC, Intel Xeon).", "HSE06 single point, 4 runs (154 atoms): 330 to 685 s each on 16 vCPUs (AMD EPYC, Intel Xeon)."]}